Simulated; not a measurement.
{"material": "amorphous SiO₂/largely crystalline HfO₂ with an oxide layer of 75% Ac and 25% Gd", "family": "dipole layers between amorphous silica and largely crystalline hafnia", "design": {"dopant": "Gd", "codopant": "Ac", "share": 75}, "added_cations_1e14_per_cm2": {"Ac": 5.44, "Gd": 1.81}, "method": "Learned potentials made this structure. NEP89 quenched the two films, and PET-MAD relaxed them, and then, with every mass set to 25 u, melted the middle of the stack at 5000 K, held it at 3200 K for 4.5 ps, cooled it to 1400 K in 9 ps and then to 100 K, and relaxed it. r²SCAN in VASP at 420 eV (PAW, Γ point, dipole correction) then relaxed it for up to 12 steps, towards 0.12 eV/Å. Atoms tagged 0 stayed where the potentials put them, and those tagged 2 moved as one body. A threshold shift is the vacuum step of a blank, which is the same stack with a layer of HfO₂, less this stack's. The learned potential is poor for open 4f shells, so it melted Y in place of Gd, and only the DFT relaxation tells the two apart. There Gd is trivalent, with its 4f electrons held in the core, so their levels are left out of the gap. Our DFT code has no PAW file of Eu, Gd or Yb with 4f in the core, so VASP calculated these cells. The undoped ones are our DFT code's.", "check_against_measurements": "This method missed its check: for six elements, differences between mean shifts were 0.32 V off, where 0.25 was allowed and predicting no change gives 0.44. That supports a large change's direction, and not its size. The other quantities are unchecked. No measured shift was compared for Ac. Measured with Gd alone, in other stacks: about −0.35 V from a cap of unknown dose, though +0.11 V without the gate's silicon overlayer (Caraveo-Frescas et al., Applied Physics Letters, 2012).", "limits": "There is no silicon channel, gate metal or fixed charge, and the layer was put at the interface by hand. The potentials have no explicit long-range electrostatics. PET-MAD's energies favour large dipoles more than r²SCAN's do, so it probably exaggerates differences between layers. The slab's free faces can set its gap. The melt's height is fixed by an assumed volume for each oxide, which the added thickness mostly repeats.", "note": "This is one small glass. Its step scatters from glass to glass by 0.6 to 1.2 V, depending on the layer, so only the mean of many is a prediction. A state's shares are of its weight inside VASP's PAW spheres, and another division would give other shares.", "zero_of_the_shifts": "The blank only adds HfO₂ to HfO₂, which should shift nothing, yet its vacuum step lies 0.26 ± 0.05 V from that of the stack with no layer, for an unknown cause. So the zero of these shifts is unsure by about that much, and those from the blank were mostly more negative than the measured ones.", "threshold_shift_of_all_cells_V": {"mean": -0.62, "standard_error": 0.065, "cells": 128, "mean_from_the_stack_with_no_layer": -0.355}, "r2SCAN": {"vacuum_step_hafnia_less_silica_eV": -1.819, "slab_gap_eV": 3.838, "highest_filled_state_shares": {"Si": 0.0, "O": 0.9, "Hf": 0.01, "Ac": 0.05, "Gd": 0.04}, "lowest_empty_state_shares": {"Si": 0.0, "O": 0.15, "Hf": 0.85, "Ac": 0.0, "Gd": 0.0}, "threshold_shift_V": 0.346, "largest_force_left_eV_per_angstrom": 0.12, "dopants": {"Ac": {"effective_coordination_number": 5.63, "oxygen_bond_angstrom": 2.526, "share_of_its_oxygens_on_Si": 0.31, "share_of_its_oxygens_on_Hf": 0.62}, "Gd": {"effective_coordination_number": 5.2, "oxygen_bond_angstrom": 2.283, "share_of_its_oxygens_on_Si": 0.36, "share_of_its_oxygens_on_Hf": 0.27}}, "Si_O_Si_bridges": 44, "oxygens_on_one_Si": 8, "O_O_bonds": 0}, "structure_from_the_learned_potentials": {"cell_angstrom": [10.5, 10.5, 30.0], "elements": "Si Si O O O O O Si O O Si O O O Si O O O Si O O Si Si O O O O Si O O O O Si O Si O Si O Si O O O O O Si O Si Si Si O O Si Si O O O O O O Si O O O O O Si O Si Si O Si O O O O Hf O Hf Hf Hf O O O O O O Hf Hf Hf O O O Hf Hf Hf O O O O O Hf O O O O Hf Hf O O Hf O Hf O O O Hf Hf O O O Hf Hf O O Hf O Hf Hf O Hf O Hf O O O O O O O O O O O O O Ac Ac O O Ac O Gd O Ac Ac O O Ac O O O O Gd O", "tags": "00011101010000001100100100011011000111101101111110000000010110110001011022212212211211211212211211212222111122221212121212111122212211111111222211111111111111111111", "positions_angstrom": [[7.484, 8.54, 6.413], [7.099, 0.85, 6.401], [1.597, 6.34, 6.07], [5.344, 10.435, 12.095], [8.938, 4.981, 15.27], [8.316, 9.748, 11.829], [4.735, 9.194, 9.079], [2.872, 7.264, 11.158], [6.748, 2.186, 5.535], [0.36, 0.141, 11.116], [2.865, 2.581, 6.538], [6.34, 3.605, 7.645], [8.898, 7.745, 6.459], [1.711, 3.65, 6.101], [1.023, 4.974, 6.712], [5.766, 0.5, 7.301], [0.014, 0.79, 16.865], [9.433, 2.141, 11.626], [5.43, 6.338, 6.176], [4.28, 2.982, 5.898], [6.694, 2.183, 11.519], [6.027, 9.98, 8.551], [9.657, 0.68, 8.231], [5.546, 7.392, 13.846], [5.428, 6.012, 7.791], [2.886, 7.628, 8.027], [1.308, 4.886, 8.314], [4.879, 5.108, 10.816], [1.769, 6.374, 10.416], [9.919, 5.189, 6.52], [6.568, 0.355, 9.77], [8.407, 6.222, 12.718], [6.574, 5.019, 8.428], [10.076, 2.051, 9.026], [5.82, 3.424, 6.104], [1.682, 2.341, 10.545], [5.706, 1.028, 10.956], [8.143, 3.616, 13.169], [5.286, 5.806, 13.757], [6.456, 7.503, 5.747], [4.228, 1.55, 10.407], [10.018, 7.986, 11.215], [7.07, 8.876, 7.961], [4.294, 6.616, 10.706], [8.18, 5.05, 13.852], [6.264, 4.905, 9.995], [9.845, 6.469, 11.864], [8.009, 2.148, 12.504], [9.581, 9.543, 10.879], [3.097, 2.569, 8.137], [2.08, 8.963, 5.941], [1.762, 10.338, 6.772], [2.645, 7.499, 6.423], [8.332, 1.097, 7.421], [2.472, 10.2, 8.215], [7.482, 9.965, 5.601], [10.321, 6.966, 8.471], [2.692, 8.763, 10.486], [4.007, 6.961, 5.733], [0.6, 5.887, 9.434], [7.61, 1.109, 13.71], [2.395, 1.121, 6.017], [9.361, 9.95, 9.289], [3.739, 4.061, 10.311], [0.201, 0.15, 7.101], [9.241, 6.435, 7.35], [7.943, 5.784, 8.041], [0.135, 1.722, 10.593], [3.154, 8.936, 8.949], [0.402, 6.169, 13.005], [3.148, 2.631, 9.783], [5.884, 4.93, 5.449], [5.663, 4.306, 22.535], [5.666, 7.807, 22.528], [8.191, 0.813, 22.729], [0.09, 7.869, 20.335], [8.188, 7.811, 22.726], [4.407, 0.806, 24.112], [6.123, 0.793, 20.213], [9.656, 4.309, 24.124], [2.937, 7.804, 22.719], [6.442, 4.713, 18.533], [1.456, 7.908, 18.839], [0.416, 0.82, 22.531], [8.809, 4.955, 17.813], [1.466, 6.091, 20.806], [4.408, 4.305, 24.118], [3.333, 3.525, 15.543], [2.852, 2.783, 19.221], [5.697, 2.559, 24.492], [2.736, 2.552, 17.239], [0.412, 4.307, 22.541], [9.657, 7.81, 24.113], [2.613, 6.134, 18.892], [0.178, 4.326, 20.479], [3.257, 2.552, 24.547], [1.58, 9.478, 20.937], [6.931, 2.6, 20.869], [0.448, 9.561, 24.475], [4.607, 9.871, 20.263], [1.825, 9.557, 23.008], [0.415, 7.806, 22.53], [2.941, 0.81, 22.722], [3.258, 9.555, 24.533], [9.901, 2.542, 19.797], [0.391, 0.894, 20.429], [5.682, 4.126, 20.303], [6.738, 0.526, 18.36], [8.507, 6.065, 24.546], [9.66, 0.811, 24.116], [5.668, 0.817, 22.533], [1.821, 2.557, 23.021], [4.679, 2.244, 19.762], [5.696, 9.558, 24.48], [3.887, 7.501, 19.722], [7.073, 6.059, 23.017], [7.167, 4.327, 16.598], [8.188, 4.31, 22.738], [3.086, 1.748, 14.712], [3.258, 6.06, 24.544], [2.912, 9.376, 19.357], [7.075, 9.561, 23.016], [1.697, 2.7, 20.92], [1.971, 0.797, 19.107], [5.707, 8.03, 20.4], [1.953, 9.248, 14.959], [4.406, 7.804, 24.107], [1.82, 6.054, 23.02], [8.51, 9.56, 24.544], [7.993, 6.197, 19.109], [0.447, 6.062, 24.492], [7.073, 2.561, 23.023], [3.596, 9.69, 17.496], [7.015, 9.528, 20.892], [6.562, 7.669, 18.589], [3.951, 5.335, 14.546], [6.608, 6.063, 20.793], [9.406, 5.902, 20.548], [9.768, 9.852, 19.996], [4.842, 9.914, 14.722], [8.509, 2.559, 24.551], [5.696, 6.058, 24.484], [0.449, 2.556, 24.495], [2.937, 4.306, 22.735], [3.805, 4.617, 19.679], [8.742, 9.808, 17.688], [10.353, 3.285, 16.839], [1.334, 4.38, 18.776], [9.279, 7.684, 18.748], [1.725, 6.728, 14.769], [3.207, 6.464, 17.062], [6.854, 9.387, 13.384], [1.545, 4.355, 15.498], [3.074, 10.135, 13.054], [5.062, 8.134, 16.362], [7.955, 2.608, 16.506], [6.645, 5.228, 14.577], [6.123, 1.144, 15.819], [7.247, 9.361, 15.754], [5.304, 4.969, 12.371], [5.32, 3.448, 16.197], [9.968, 5.448, 10.556], [2.086, 0.384, 16.394], [2.814, 7.602, 12.716]]}, "structure_after_r2SCAN": {"cell_angstrom": [10.5, 10.5, 30.0], "elements": "Si Si O O O O O Si O O Si O O O Si O O O Si O O Si Si O O O O Si O O O O Si O Si O Si O Si O O O O O Si O Si Si Si O O Si Si O O O O O O Si O O O O O Si O Si Si O Si O O O O Hf O Hf Hf Hf O O O O O O Hf Hf Hf O O O Hf Hf Hf O O O O O Hf O O O O Hf Hf O O Hf O Hf O O O Hf Hf O O O Hf Hf O O Hf O Hf Hf O Hf O Hf O O O O O O O O O O O O O Ac Ac O O Ac O Gd O Ac Ac O O Ac O O O O Gd O", "tags": "00011101010000001100100100011011000111101101111110000000010110110001011022212212211211211212211211212222111122221212121212111122212211111111222211111111111111111111", "positions_angstrom": [[7.484, 8.54, 6.413], [7.099, 0.85, 6.401], [1.597, 6.34, 6.07], [5.46, 10.606, 12.051], [9.045, 5.186, 15.1], [8.467, 9.882, 11.82], [4.735, 9.194, 9.079], [2.881, 7.314, 11.158], [6.748, 2.186, 5.535], [0.442, 0.233, 11.039], [2.865, 2.581, 6.538], [6.34, 3.605, 7.645], [8.898, 7.745, 6.459], [1.711, 3.65, 6.101], [1.023, 4.974, 6.712], [5.766, 0.5, 7.301], [0.258, 1.166, 16.822], [9.55, 2.289, 11.625], [5.43, 6.338, 6.176], [4.28, 2.982, 5.898], [6.808, 2.329, 11.367], [6.027, 9.98, 8.551], [9.657, 0.68, 8.231], [5.706, 7.654, 13.603], [5.428, 6.012, 7.791], [2.886, 7.628, 8.027], [1.308, 4.886, 8.314], [4.89, 5.192, 10.794], [1.805, 6.396, 10.404], [9.919, 5.189, 6.52], [6.605, 0.387, 9.725], [8.451, 6.481, 12.597], [6.574, 5.019, 8.428], [10.076, 2.051, 9.026], [5.82, 3.424, 6.104], [1.729, 2.439, 10.519], [5.799, 1.158, 10.888], [8.151, 3.898, 12.954], [5.389, 6.087, 13.648], [6.456, 7.503, 5.747], [4.296, 1.649, 10.369], [10.145, 8.081, 11.125], [7.07, 8.876, 7.961], [4.305, 6.697, 10.657], [8.253, 5.292, 13.706], [6.278, 4.949, 9.994], [9.92, 6.596, 11.806], [8.084, 2.377, 12.412], [9.681, 9.622, 10.842], [3.097, 2.569, 8.137], [2.08, 8.963, 5.941], [1.762, 10.338, 6.772], [2.645, 7.499, 6.423], [8.332, 1.097, 7.421], [2.472, 10.2, 8.215], [7.482, 9.965, 5.601], [10.321, 6.966, 8.471], [2.666, 8.8, 10.47], [4.007, 6.961, 5.733], [0.626, 5.905, 9.432], [7.691, 1.394, 13.645], [2.395, 1.121, 6.017], [9.388, 9.948, 9.259], [3.762, 4.144, 10.273], [0.201, 0.15, 7.101], [9.241, 6.435, 7.35], [7.943, 5.784, 8.041], [0.194, 1.812, 10.568], [3.154, 8.936, 8.949], [0.444, 6.289, 12.966], [3.186, 2.706, 9.765], [5.884, 4.93, 5.449], [5.948, 4.838, 22.32], [5.95, 8.339, 22.314], [8.476, 1.345, 22.514], [0.37, 8.392, 20.135], [8.473, 8.343, 22.511], [4.692, 1.338, 23.897], [6.351, 1.31, 20.046], [9.941, 4.841, 23.909], [3.222, 8.335, 22.504], [6.681, 5.201, 18.375], [1.775, 8.428, 18.713], [0.701, 1.351, 22.316], [9.028, 5.398, 17.619], [1.748, 6.6, 20.644], [4.693, 4.836, 23.903], [3.535, 3.864, 15.376], [3.12, 3.288, 19.032], [5.981, 3.09, 24.277], [2.964, 2.985, 17.097], [0.697, 4.839, 22.326], [9.942, 8.342, 23.898], [2.878, 6.623, 18.786], [0.457, 4.814, 20.276], [3.542, 3.084, 24.332], [1.866, 10.008, 20.761], [7.199, 3.116, 20.685], [0.733, 10.093, 24.26], [4.888, 10.348, 20.158], [2.11, 10.089, 22.793], [0.699, 8.337, 22.316], [3.226, 1.342, 22.507], [3.543, 10.086, 24.318], [10.201, 3.038, 19.611], [0.683, 1.373, 20.208], [5.938, 4.627, 20.118], [6.897, 0.968, 18.226], [8.792, 6.596, 24.331], [9.945, 1.342, 23.901], [5.952, 1.349, 22.318], [2.106, 3.089, 22.806], [4.942, 2.766, 19.601], [5.981, 10.09, 24.265], [4.253, 7.996, 19.442], [7.358, 6.591, 22.803], [7.351, 4.656, 16.456], [8.473, 4.842, 22.523], [3.385, 2.064, 14.591], [3.543, 6.591, 24.329], [3.229, 9.87, 19.208], [7.36, 10.093, 22.801], [1.97, 3.204, 20.732], [2.301, 1.285, 18.968], [6.034, 8.546, 20.191], [2.005, 9.569, 14.862], [4.69, 8.336, 23.893], [2.105, 6.586, 22.805], [8.794, 10.092, 24.329], [8.292, 6.66, 18.908], [0.732, 6.593, 24.277], [7.357, 3.092, 22.808], [3.904, 10.141, 17.371], [7.308, 10.06, 20.704], [6.922, 8.172, 18.423], [4.098, 5.743, 14.556], [6.91, 6.58, 20.611], [9.684, 6.365, 20.357], [10.058, 10.322, 19.834], [4.931, 10.126, 14.643], [8.794, 3.091, 24.337], [5.981, 6.59, 24.269], [0.733, 3.088, 24.28], [3.222, 4.838, 22.52], [4.069, 5.112, 19.532], [8.901, 10.214, 17.516], [10.531, 3.614, 16.723], [1.611, 4.884, 18.609], [9.621, 8.116, 18.552], [1.742, 7.003, 14.757], [3.281, 6.87, 16.923], [6.985, 9.586, 13.369], [1.72, 4.6, 15.317], [3.198, 10.299, 12.933], [5.218, 8.366, 16.234], [8.091, 2.928, 16.458], [6.757, 5.537, 14.464], [6.167, 1.452, 15.757], [7.393, 9.617, 15.657], [5.282, 5.086, 12.363], [5.497, 3.832, 16.083], [9.996, 5.499, 10.554], [2.319, 0.738, 16.238], [2.879, 7.701, 12.702]]}, "run_times": ["melt and quench of 2 cells with the learned potential PET-MAD, 64 runs (164 atoms): 2,941 to 5,178 s each on 4 vCPUs (AMD EPYC, Intel Xeon).", "r²SCAN relaxation in VASP, 128 runs (164 atoms): 1,108 to 4,688 s each on 16 vCPUs (AMD EPYC, Intel Xeon).", "HSE06 single point in VASP, 4 runs (164 atoms): 1,620 to 2,258 s each on 16 vCPUs (AMD EPYC, Intel Xeon)."]}